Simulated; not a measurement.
{"formula": "Ag5RhBr12", "space_group": "C2/m", "property": "magnetic ground state among collinear orders", "method": {"name": "r²SCAN+rVV10", "program": "dft", "known_error": "On oxides and halides that come out as metals without a U in our tests, it told rightly whether a magnet has a net moment or is an antiferromagnet in 25 of 44, and gave moments to 32 of 38 that have no magnetic order. Its competing phases and elements may have used any of our builds. Put on one zero, their energies agreed within 0.13 meV per atom in nine of ten, but about one magnetic run in fifty ended in another state."}, "notes": ["The moments are spins alone, and a site's is that within a sphere whose radius is about 0.4 of its atom's shortest bond.", "A label such as Ag1 counts that element's sites, in the structure's order.", "Without a U, r²SCAN+rVV10 can turn an insulating oxide or halide with moments into a metal.", "r²SCAN+rVV10 can give a metal moments that are too large, or that the real one lacks, and can choose the wrong order."], "caution": "Some of these results are doubtful; see the notes after them.", "values": {"magnetic_order": "ferromagnetic", "kind_of_order_is_decided_in_this_method": false, "net_moment_μB_per_formula_unit": 3.88, "magnetisation_T": 0.095, "site_moments_μB": {"Ag1": 0.28, "Ag2": 0.29, "Ag3": 0.15, "Rh": 0.1, "Br1": 0.08, "Br2": 0.23, "Br3": 0.1, "Br4": 0.26}, "spin_polarisation_at_fermi_level_percent": -57, "list_of_orders": [{"order": "parallel spins", "energy_meV_per_magnetic_atom": 0}, {"order": "spins opposed in none of the Ag2–Ag2 pairs at 3.85 Å and all of the Ag1–Ag2 pairs at 3.90 Å (0.2 μB on only 3/5 of the Ag)", "energy_meV_per_magnetic_atom": 4.0}, {"order": "spins opposed in all of the Ag2–Ag2 pairs at 3.85 Å and none of the Ag1–Ag2 pairs at 3.90 Å (0.2 μB on only 3/5 of the Ag)", "energy_meV_per_magnetic_atom": 5.9}]}, "structure": {"cell": {"a": 6.675, "b": 11.935, "c": 12.072, "beta": 99.8}, "sites": [["Ag", "2a", 0, 0, 0], ["Ag", "4g", 0, 0.3306, 0], ["Ag", "4h", 0, 0.1647, 0.5], ["Rh", "2d", 0, 0.5, 0.5], ["Br", "4i", 0.1633, 0, 0.3735], ["Br", "4i", 0.2706, 0, 0.8708], ["Br", "8j", 0.1191, 0.3527, 0.3807], ["Br", "8j", 0.2284, 0.1684, 0.132]], "relaxed_in": "r²SCAN+rVV10", "starting_structure": "a calculated one from the Alexandria database"}, "ground_state": {"method": "r²SCAN+rVV10", "program": "dft", "energy_above_hull_meV_per_atom": 35}, "notes_on_the_results": {"notes": ["By their coarse meshes of k-points, the list's energies can be several meV off.", "The polarisation is averaged over about 0.1 eV, and is negative since it favours the minority spin.", "The magnetic order is undecided, since the lowest states are too close to rank with confidence. One of them has a net moment of 2.0 μB per formula unit, and the values are for another.", "This is the lowest state found from 17 collinear starts. The list's distances and energies, per Ag, are from rougher runs with fewer k-points, on the structure relaxed from parallel spins. With the two compared states relaxed and with the full k-points, the best other state (spins opposed in none of the Ag2–Ag2 pairs at 3.85 Å, all of Ag1–Ag2 at 3.90 Å and all of Ag1–Ag3 at 6.35 Å) lies 3.0 meV per Ag higher. The list leaves out further states, from +11.4 up.", "The majority spin has a gap of 1.54 eV, with the Fermi level within 0.05 eV of its lower edge."]}}